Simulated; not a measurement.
{"formula": "Ho7PtI12", "space_group": "R-3", "property": "surface energy and band edges", "of": {"face": "(3 1 -4 2)", "termination": "Ho, with Ho5PtI12 at 0.33 Å beneath it as cut"}, "method": {"name": "r²SCAN+rVV10 on a slab", "program": "our DFT code", "known_error": "Magnets with a gap are untested, and on ten faces of other crystals ionisation energies were on average 0.8 eV too low in r²SCAN and 0.4 eV off in HSE06, and up to 1.7 and 1.1 too low."}, "notes": ["The slab was started in the crystal's magnetic order, and no other was tried at the face.", "The cut breaks 5.1 Ho–I (3.04 to 3.24 Å) and 0.8 Ho–Pt (2.68 Å) bonds per nm², for the two new faces together.", "The slab's atoms weren't shaken in DFT, so any distortion that orders the orbitals at the face may have been missed. In our tests with a U on six faces whose ions have a choice of orbitals, shaking lowered two surface energies, by 12 and 23%.", "The band edges leave out the 4f levels of Ho, which may really lie in the gap and set the ionisation energy or the affinity.", "The slab is bare and stoichiometric. A learned potential (PET-OMat) chose its cut and starting positions, from which r²SCAN+rVV10 relaxed it, with its middle held. A reconstruction may have been missed.", "The values leave out spin–orbit coupling.", "The remaining notes are on the crystal's structure and ground state.", "Ho is calculated as trivalent, with its 4f electrons held in the core, so their moment and levels are left out. Its PAW file is pslibrary's, regenerated with an added f projector that was set by agreement with VASP.", "The ground state's values with spin–orbit coupling are our DFT code's without it, plus the changes that VASP finds in r²SCAN, since our DFT code can't add it with our PAW files that hold 4f electrons in the core.", "r²SCAN+rVV10 can choose the wrong magnetic order, or give one to a crystal that really has none."], "caution": "Some of these results are doubtful; see the notes after them.", "structure": {"cell": {"a": 15.391, "c": 10.447}, "sites": [["Ho", "3a", 0, 0, 0], ["Ho", "18f", 0.0446, 0.1593, 0.3516], ["Pt", "3b", 0, 0, 0.5], ["I", "18f", 0.0184, 0.5865, 0.161], ["I", "18f", 0.0524, 0.1858, 0.8417]], "relaxed_in": "r²SCAN+rVV10", "starting_structure": "a calculated one from the Materials Project", "slab": {"atoms": 120, "thickness_A": 18.1, "surface_cell": {"a": 9.54, "b": 24.88, "gamma": 85.6}}}, "values": {"surface_energy_J_per_m2": 0.5, "ionisation_energy_eV": 3.4, "electron_affinity_eV": 3.2, "gap_at_face_eV": 0.21, "tensile_surface_stress_averaged_over_directions_N_per_m": 0.4, "outer_atoms_move_out_from_slab_middle_A": {"Ho": -0.47}}, "ground_state": {"method": "r²SCAN+rVV10", "program": "our DFT code", "energy_above_hull_meV_per_atom": 7, "magnetic_order_without_4f_moments": "antiferromagnetic"}, "notes_on_the_results": {"notes": ["A calculation of the band edges in HSE06 failed.", "Another cut of this face, which the learned potential puts about as low or lower, wasn't calculated to the end or failed a check.", "The remaining notes are on the crystal's structure and ground state.", "The spins lie 9.5 Å or more apart and hardly couple, so they would be paramagnetic at all but the lowest temperatures.", "The ground state's band edges weren't searched for again with spin–orbit coupling, so its gap with that may be too wide.", "In r²SCAN+rVV10, a gap as narrow as this crystal's is often half the real one, or less."]}, "run_times": {"this_property": ["The learned potential PET-OMat, first guess at the structure, which DFT may not use (40 atoms): 8 s on 4 vCPUs (Intel Xeon).", "The learned potential PET-OMat, screening and relaxations of candidate slabs, 4 runs: from 95 s (at most 96 atoms, 1 face) to 6.8 min (at most 133 atoms, 7 faces) on 16 vCPUs, summing to 14 min.", "Our DFT code, r²SCAN+rVV10 relaxation in a fixed cell, 2 runs (spin-polarised, cell with vacuum, 6 steps): 3.9 min (80 atoms, 3 k-points) and 13 min (40 atoms, 9 k-points) on 16 vCPUs.", "Our DFT code, r²SCAN+rVV10 relaxation in a fixed cell, 4 runs (spin-polarised, cell with vacuum): from 2.8 min (80 atoms, 9 k-points, 4 steps) to 8.7 min (120 atoms, 6 k-points, 5 steps) on 32 vCPUs (AMD EPYC), summing to 25 min.", "Our DFT code, r²SCAN+rVV10 single point, 10 runs (spin-polarised): from 28 s (40 atoms, 24 k-points) to 21 min (40 atoms, 198 k-points) on 16 vCPUs, summing to 48 min.", "Our DFT code, r²SCAN+rVV10 single point, 4 runs (120 atoms, spin-polarised, cell with vacuum): from 5.1 min (6 k-points) to 62 min (18 k-points) on 32 vCPUs, summing to 82 min.", "Our DFT code, r²SCAN+rVV10 single point with band energies, 3 runs (spin-polarised): from 26 s (40 atoms, 18 k-points, bands at 1 k-point) to 11 min (80 atoms, 9 k-points, bands at 14 k-points, cell with vacuum) on 16 vCPUs, summing to 12 min.", "Our DFT code, r²SCAN+rVV10 single point with band energies, 2 runs (120 atoms, 6 k-points, spin-polarised, cell with vacuum): 8.6 min (bands at 10 k-points) and 9.6 min (bands at 14 k-points) on 32 vCPUs (AMD EPYC).", "Our DFT code, HSE06 single point with band energies, 2 runs (40 atoms, 4 k-points, spin-polarised): 1.7 h (bands at 3 k-points) and 3.8 h (bands at 8 k-points) on 32 vCPUs (AMD EPYC).", "Our DFT code, PBEsol+U single point (40 atoms, 4 k-points, spin-polarised): 32 s on 16 vCPUs (AMD EPYC).", "Our DFT code, HSE06 single point, 2 runs (40 atoms, 4 k-points, spin-polarised): 19 min and 43 min (cell with vacuum) on 32 vCPUs (AMD EPYC).", "Our DFT code, HSE06 single point, out of memory, 2 runs (80 atoms, spin-polarised, cell with vacuum): 17 s (4 k-points) and 18 s (2 k-points) on 16 vCPUs.", "Together these used 303 vCPU-hours.", "These runs were for 4 cuts of its faces together."]}}